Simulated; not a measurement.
{"formula": "Nb5Ga", "space_group": "Cmmm", "property": "electric field gradients and quadrupole couplings", "method": {"name": "r²SCAN", "program": "dft", "known_error": "In our tests on 74 crystals, 83 quadrupole couplings of various elements lay typically 10% from the measured ones, and within 25% four times in five, though small ones can be far off."}, "notes": ["The gradients are for atoms at rest. Vzz is the tensor's principal value of largest size. A coupling is the size of eQVzz/h, for the isotope's tabulated quadrupole moment Q (Stone, IAEA, INDC(NDS)-0833, 2021). A site's number counts its element's sites in the structure's order."], "caution": "Some of these results are doubtful; see the notes after them.", "structure": {"cell": {"a": 4.469, "b": 13.619, "c": 3.446}, "sites": [["Nb", "2a", 0, 0, 0], ["Nb", "4i", 0, 0.3315, 0], ["Nb", "4j", 0, 0.1601, 0.5], ["Ga", "2c", 0.5, 0, 0.5]], "relaxed_in": "r²SCAN", "starting_structure": "a calculated one from the Alexandria database"}, "values": {"sites": {"Nb1": {"Vzz_1e21_V_per_m2": 5.25, "asymmetry": 0.41, "isotope": "93Nb", "quadrupole_coupling_size_MHz": 40.7, "highest_NQR_line_MHz": 6.68}, "Nb2": {"Vzz_1e21_V_per_m2": -1.79, "asymmetry": 0.12, "isotope": "93Nb", "quadrupole_coupling_size_MHz": 13.8, "highest_NQR_line_MHz": 2.3}, "Nb3": {"Vzz_1e21_V_per_m2": 3.31, "asymmetry": 0.87, "isotope": "93Nb", "quadrupole_coupling_size_MHz": 25.6, "highest_NQR_line_MHz": 3.99}, "Ga": {"Vzz_1e21_V_per_m2": -1.79, "asymmetry": 0.87, "Vzz_axis": "along a", "isotope": "69Ga", "quadrupole_coupling_size_MHz": 7.42, "highest_NQR_line_MHz": 4.15}}}, "ground_state": {"method": "r²SCAN", "program": "dft", "energy_above_hull_meV_per_atom": 38, "magnetic_order": "none"}, "notes_on_the_results": {"notes": ["By Löwdin's projections, Ga's p orbital along the axis of Vzz holds 0.88 electrons, and the two across it 0.83 each on average. These counts move charge from anions to cations, so they compare only between sites with like neighbours, and to about 0.03 electron. In our tests an imbalance of under 0.2 electron followed the gradient poorly.", "At Nb1, Nb2 and Nb3, a coarser mesh of k-points may change the gradient by up to a quarter, or by 0.04 × 10²¹ V/m² where it is small.", "Where the asymmetry is near 1, Vzz's sign and axis say little."]}, "run_times": {"this_property": ["r²SCAN single point with electric field gradients (6 atoms, 3,900 k-points): 19 s on 16 vCPUs (AMD EPYC).", "r²SCAN single point with electric field gradients (6 atoms, 1,800 k-points): 33 s on 4 vCPUs (AMD EPYC).", "r²SCAN single point (6 atoms, 864 k-points): 23 s on 4 vCPUs (AMD EPYC).", "Together these used 8.8 vCPU-minutes."]}}